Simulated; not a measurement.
{"formula": "Y4PdAg3", "space_group": "P4/mmm", "property": "Bader charges", "method": {"name": "r²SCAN, with Bader's analysis of the density", "program": "our DFT code", "known_error": "In our tests on over 100 crystals, our DFT code's and VASP's mean charges of an element differed by 0.01 e in the median, and by about 0.3 e at most, in perchlorates, where our DFT code's match a calculation with all the electrons."}, "notes": ["Sites are numbered by element in the order of the structure's list, and are given only where an element's atoms differ by 0.05 e or more.", "A Bader charge is not an oxidation state: in a salt it's usually smaller, and in an alloy it also counts how the atoms share the space.", "Our own script averages the atoms' charges, and gives any maximum of the density on a bond between two like atoms of a non-metal or metalloid to those atoms.", "Electrons between the atoms, as in an electride, count as an atom's unless the density has a maximum there."], "structure": {"cell": {"a": 3.583, "c": 14.454}, "sites": [["Y", "2g", 0, 0, 0.1175], ["Y", "2g", 0, 0, 0.3729], ["Pd", "1c", 0.5, 0.5, 0], ["Ag", "1d", 0.5, 0.5, 0.5], ["Ag", "2h", 0.5, 0.5, 0.2467]], "relaxed_in": "r²SCAN", "starting_structure": "a calculated one from the Alexandria database"}, "values": {"mean_charges_e": {"Y": 1.61, "Pd": -1.79, "Ag": -1.55}, "charges_of_unlike_sites_e": {"Ag1": -1.59, "Ag2": -1.53}, "mean_basin_volumes_Å3": {"Y": 16.8, "Pd": 28.9, "Ag": 29.9}}, "ground_state": {"method": "r²SCAN", "program": "our DFT code", "energy_above_hull_meV_per_atom": 11, "magnetic_order": "none"}, "run_times": {"this_property": ["Our DFT code, r²SCAN single point with Bader charges (8 atoms, 484 k-points): 21 s on 4 vCPUs (AMD EPYC)."]}}